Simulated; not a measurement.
{"formula": "MgGe2Se3", "space_group": "Immm", "property": "band gap under pressure", "method": {"name": "r²SCAN, from cells of slightly less and more volume with the shape and atoms relaxed, at 0 K", "program": "dft", "known_error": "In our tests of r²SCAN on nine mostly stiff crystals without moments, the gap's dE/d ln V was on average 1.0 eV from the measured one and its dE/dP 7 meV per GPa, though a soft crystal's error per GPa can be many times that."}, "caution": "Some of these results are doubtful; see the notes after them.", "values": {"gap_slope_with_pressure_meV_per_GPa": -41.0, "gap_slope_with_log_volume_eV": 2.6, "least_direct_gap_slope_with_log_volume_eV": 2.67, "hydrostatic_bulk_modulus_GPa": 63.5}, "structure": {"cell": {"a": 3.962, "b": 5.588, "c": 11.849}, "sites": [["Mg", "2a", 0, 0, 0], ["Ge", "4i", 0, 0, 0.335], ["Se", "2d", 0.5, 0, 0.5], ["Se", "4j", 0.5, 0, 0.1613]], "relaxed_in": "r²SCAN", "starting_structure": "a calculated one from the Alexandria database"}, "ground_state": {"method": "r²SCAN", "program": "dft", "energy_above_hull_meV_per_atom": 106, "band_gap_eV": 0.69, "magnetic_order": "none"}, "notes_on_the_results": {"notes": ["With 2% less and more volume (steps of 0.02 in ln V), and the shape and atoms relaxed, the pressure changes by +1.32 and −1.22 GPa, which is a bulk modulus of 63.5 GPa. Each 1% of volume changes a by 0.31%, b by 0.35% and c by 0.34%.", "The r²SCAN gap changes by −53 meV when squeezed and by +51 meV when stretched, so dE/d ln V is 2.60 eV and dE/dP is −41.0 meV per GPa.", "The least direct gap changes by −54 meV when squeezed and by +53 meV when stretched, so its dE/d ln V is 2.67 eV and its dE/dP is −42.1 meV per GPa.", "Its elastic constants didn't settle whether the structure is mechanically stable, and these results are for it with its symmetry kept.", "The remaining notes are on the crystal's structure and ground state.", "At its size, the gap in r²SCAN is typically 20 to 40% too narrow, by our tests, and can be under half the real one."]}, "run_times": {"this_property": ["r²SCAN relaxation in a fixed cell, 6 runs (6 atoms, 320 k-points): from 12 s (1 step) to 20 s (4 steps) on 4 vCPUs (AMD EPYC), summing to 86 s.", "r²SCAN single point with band energies, 3 runs (6 atoms): from 10 s (200 k-points, bands at 46 k-points) to 11 s (160 k-points, bands at 61 k-points) on 4 vCPUs (AMD EPYC), summing to 31 s.", "Together these used 7.8 vCPU-minutes."]}}